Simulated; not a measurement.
{"formula": "La5Au", "space_group": "P4/mmm", "property": "optical response and colour of a metal", "method": {"name": "r²SCAN", "program": "dft", "known_error": "In our tests on 21 metals, its reflectance near 633 nm missed the measured one by 4 percentage points in the median, but by 19 to 28 in copper, TiN and AuAl₂, and in an earlier test by 38 in VN."}, "notes": ["The spectrum is that of independent particles, without local fields or spin–orbit coupling. The free electrons' damping isn't calculated, but taken as 0.1 eV. The transitions between bands are smeared by 0.1 eV, and their lifetimes, which would smooth peaks and dips, are left out.", "A reflectance is a flat surface's at normal incidence, and the colour is that of its mirror reflection in daylight. They and ε are means over polarisations. The film is free-standing and has that mean ε, and the sunlight is AM1.5G. The sphere is far smaller than the wavelength, and a value for a range is a mean over photon energy. The dip is the lowest clear local minimum from 390 to 750 nm, and its place is only rough.", "These are the figures of the magnetic order that is given, and can change much with that order. The plasma energy and colour can be far off if the moments are false. r²SCAN misplaces the f levels of La, so the transitions from or to them are unreliable.", "The lowest plasmon is taken as the first energy at which ε₁ rises through zero with an ε₂ under 2, or under 5 if that zero is sharp. The strongest peak of energy loss can lie far higher. Over 8 eV ε₁ often grazes zero, so the plasmon can be many eV wide, and another zero could have counted. Its energy hasn't been tested against measurement.", "The remaining notes are on the crystal's structure and ground state.", "r²SCAN can give a metal moments that are too large, or that the real one lacks, and can choose the wrong order."], "values": {"unscreened_plasma_energy_of_free_electrons_eV": 2.82, "least_unscreened_plasma_energy_over_polarisations_eV": 1.81, "polarisation_of_plasmon_and_onset": "across c", "lowest_plasmon_eV": 9.34, "interband_onset_eV": null, "reflectance_percent": {"450 nm": 67, "550 nm": 62, "633 nm": 63, "650 nm": 64}, "permittivity_at_633_nm": {"ε1": -8.4, "ε2": 22}, "dip_in_reflectance": {"wavelength_nm": 580, "reflectance_percent": 61}, "interband_ε2": {"0.5 eV": 59, "0.75 eV": 53, "1 eV": 42, "1.25 eV": 39, "1.5 eV": 32, "2 eV": 21, "3 eV": 7.9, "5 eV": 4.2}, "plasmonic_quality_−ε1/ε2_at_633_nm": 0.39, "colour_CIELAB": {"L*": 83, "a*": 1, "b*": -3, "C*": 3}, "sunlight_absorbed_by_an_opaque_piece_percent": 35, "daylight_through_a_10_nm_film_percent": 21, "width_of_hyperbolic_range_eV": 0.0, "absorption_of_a_small_sphere_in_water_um2_per_um3": {"400 to 700 nm": 17, "700 to 1350 nm": 4.2}, "mean_interband_ε2_from_800_to_2500_nm": 45}, "structure": {"cell": {"a": 3.823, "c": 14.206}, "sites": [["La", "1a", 0, 0, 0], ["La", "2g", 0, 0, 0.3729], ["La", "2h", 0.5, 0.5, 0.1838], ["Au", "1d", 0.5, 0.5, 0.5]], "relaxed_in": "r²SCAN", "starting_structure": "a calculated one from the Alexandria database"}, "ground_state": {"method": "r²SCAN", "program": "dft", "energy_above_hull_meV_per_atom": 14, "magnetic_order": "antiferromagnetic"}, "notes_on_the_results": {"notes": ["The free electrons' plasma energy is 2.82 eV (3.2 across c and 1.8 along c). The plasmon is given for light polarised across c, where the crystal conducts best. With the transitions between bands, the lowest plasmon lies at 9.34 eV, where that polarisation's ε₁ rises through zero and ε₂, with the free electrons' part, is 0.75.", "For light polarised across c, the ε₂ of the transitions between bands is already over 1 at 0.3 eV, the lowest energy that is looked at, so no onset is given. A clear window, in which it stays under 1 just above the plasmon, is looked for only where the plasmon lies under 5 eV.", "At 633 nm, depending on the polarisation, it reflects 62% across c and 66% along c, a contrast of 4 points.", "The absorption of a small sphere of it in water has no strong, clear peak between 0.5 and 5 eV, but rises to 116 μm² per μm³ by 5 eV. The sphere's plasmon needs ε₁ near −3.5 and a small ε₂.", "From 0.3 eV, the lowest energy that is looked at, to 1.19 eV, ε₁ is negative for one polarisation and positive for another. But to count as hyperbolic it has to be larger in size than ε₂ in both, and no such range is 0.05 eV wide. Within that stretch it comes nearest at 0.47 eV, where ε is −17 + 67i across c and 18 + 68i along c."]}, "run_times": {"this_property": ["r²SCAN single point with independent-particle optics (6 atoms, 486 k-points, 156 bands, k·p interpolation between the k-points, spin-polarised): 4.5 min on 4 vCPUs (AMD EPYC)."]}}